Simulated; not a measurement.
{"formula": "TaNbGaC", "space_group": "P-3m1", "property": "orbital make-up of the electronic states", "method": {"name": "r²SCAN, with Löwdin's projections of the states", "program": "our DFT code", "known_error": "In our tests on 61 crystals, our DFT code and VASP agreed within 0.05 eV on a centre and 1 point on a share nine times in ten, but another choice of orbitals often changes a share by 10 to 60% of itself, and typically moves a centre by 0.1 eV, or by 0.3 for an early metal's d and 0.7 for a metal's p."}, "notes": ["Our DFT code projects the states on free atoms' orbitals, made orthogonal by Löwdin's method, and our own script averages over energy, so counts and shares are approximate.", "A shell's centre is the mean energy of the middle 80% of its filled states, over all its element's atoms, and its marks are the means around their 10% and 90% points. Its count includes its share of the bonds, so a formally empty shell has one too.", "Energies are from the Fermi level, and states are counted down to −17 eV. A shell may have gaps between its marks, so its centre is a mean and needn't be a level. Weight in a distant band can pull a mark far out, and the centre too.", "Densities of states are of both spins, and are converged to about 5%, except beside narrow peaks and in dips. Those at the Fermi level are averaged over about 0.1 eV, so beside a steep edge they take in its tail.", "The rest of the states lies in shells that aren't named, such as most elements' outer s, or in no orbital, as between the atoms. Most metals' empty p shells aren't projected on, so their neighbours' counts and shares take in part of that weight.", "These states are calculated without spin–orbit coupling, which would split Ta 5d."], "values": {"filled_shells": {"Ta 5d": {"electrons_per_atom": 3.9, "centre_eV": -3.67, "lower_mark_eV": null, "upper_mark_eV": -0.8}, "Nb 4d": {"electrons_per_atom": 4.1, "centre_eV": -3.33, "lower_mark_eV": -7.9, "upper_mark_eV": -0.7}, "Ga 4s": {"electrons_per_atom": 1.1, "centre_eV": -6.72, "lower_mark_eV": -9.2, "upper_mark_eV": -3.6}, "Ga 4p": {"electrons_per_atom": 2.2, "centre_eV": -3.28, "lower_mark_eV": -7.7, "upper_mark_eV": -1.4}, "C 2p": {"electrons_per_atom": 3.2, "centre_eV": -5.08, "lower_mark_eV": -6.7, "upper_mark_eV": -3.4}}, "states_at_the_fermi_level_per_eV_per_atom": 0.39, "mean_states_per_eV_per_atom_in_ranges_from_the_fermi_level": {"−1.5 to 0 eV": 0.31, "−0.3 to 0 eV": 0.41, "0 to 0.3 eV": 0.35, "0 to 1.5 eV": 0.49}, "shares_at_the_fermi_level_percent": {"Nb 4d": 43, "Ta 5d": 42, "Ga 4p": 8, "C 2p": 4, "the rest": 3}, "states_at_the_fermi_level_per_eV_per_atom_of_its_element": {"Ta 5d": 0.66, "Nb 4d": 0.67, "Ga 4s": 0.004, "Ga 4p": 0.13, "C 2p": 0.062}}, "structure": {"cell": {"a": 3.12, "c": 13.574}, "sites": [["Ta", "2d", "1/3", "2/3", 0.0904], ["Nb", "2d", "1/3", "2/3", 0.4094], ["Ga", "2d", "1/3", "2/3", 0.7503], ["C", "1a", 0, 0, 0], ["C", "1b", 0, 0, 0.5]], "relaxed_in": "r²SCAN", "starting_structure": "a calculated one from the Open Quantum Materials Database"}, "ground_state": {"method": "r²SCAN", "program": "our DFT code", "energy_above_hull_meV_per_atom": 11, "magnetic_order": "none"}, "notes_on_the_results": {"notes": ["Part of Ta 5d lies far down, among the s bands, which pull its lower mark down to −8.7 eV, so that isn't given as a value.", "Within 1.5 eV of the Fermi level the density of states, per eV and atom and averaged over about 0.1 eV, is highest (0.64) at +1.20 eV. Within 1.5 eV of the Fermi level it is lowest (0.22) at −0.95 eV."]}, "run_times": {"this_property": ["Our DFT code, r²SCAN single point with density of states (8 atoms, 507 k-points, 2,880-point k-mesh for the density of states): 8 s on 16 vCPUs (AMD EPYC)."]}}